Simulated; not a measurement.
{"material": "amorphous Al₅₇B₃₅Si₈ oxide", "family": "silicate glasses and oxynitrides", "design": {"base": "Al", "second": "Si", "second_percent": 8, "third": "B", "third_percent": 35, "fourth": null, "fourth_percent": 0, "nitrogen": 0}, "nominal_atomic_percent": {"Al": 22.44, "B": 13.78, "O": 60.63, "Si": 3.15}, "method": "One cell of this glass, which learned potentials quenched from the melt and DFT then relaxed. One cell's values scatter about the glass's. Springs kept the hot anions from pairing. So fast a quench leaves more disorder than a real glass has, and the composition may really crystallise or unmix. VASP then calculated the cells in r²SCAN+rVV10 at one k-point, without spin. A cell counts as relaxed if no force is over 0.15 eV/Å. A learned potential proposes how the ions follow a strain or a field, and directions in which it slides are pinned. That can leave one cell's modulus a fifth too high. The moduli are Voigt's averages, an upper bound. Neighbours are counted within 1.32 times the cation's usual distance to its three nearest anions, and their means are over the cations. The mean bond length averages each kind of bond's median. The formation energy is from the elements' crystals and molecules, whose runs had their own cutoff and k-meshes, with no correction. The electrons' responses are plain r²SCAN's. The spectrum is of independent electrons on a finer mesh, with the empty bands raised by HSE06's shift. Tauc's line is fitted where α is 30,000 to 200,000 per cm, and no gap is given where it ends well below the cells' lowest transitions. The index is at 633 nm, from ε∞ in a finite field, with that spectrum's dispersion.", "check_against_measurements": {"summary": "Against measurements on dense films and bulk glasses of oxides and oxynitrides, this method's mean error, and its root-mean-square error in a change, were: density 1% low and 5% (45 cases); Young's modulus 18% low and 21% (29 cases); index 1% high and 3% (34 cases); dielectric constant κ 3% low and 37% (76 cases); Tauc gap 13% low and 23% (31 cases, and 1 with no value). Over amorphous materials of all sorts, they were 1% high and 2% for 50 bond lengths, and 1% high and 13% for 53 coordination numbers. No formation energy or thermal conductivity was compared.", "properties": {"density": {"bar": "met", "least_change_taken_as_resolved": "12%"}, "Young's modulus": {"bar": "missed, with an error in a change of 21% (23% among films), against a bar of 11% and 64% for predicting no change", "least_change_taken_as_resolved": "26%"}, "refractive index": {"bar": "missed, with an error in a change of 4.1% among films, against a bar of 3.5% and 19% for predicting no change", "least_change_taken_as_resolved": "7%"}, "dielectric constant κ": {"bar": "missed, with an error in a change of 37% (45% among films), against a bar of 15% and 90% for predicting no change", "least_change_taken_as_resolved": "45%"}, "Tauc gap": {"bar": "missed, with an error in a change of 23%, against a bar of 9% and 39% for predicting no change", "least_change_taken_as_resolved": "26%"}, "mean bond length": {"bar": "missed, with an error in a change of 2.7% among films, against a bar of 2% and 22% for predicting no change", "least_change_taken_as_resolved": "4%"}, "mean coordination number": {"bar": "missed, with an error in a change of 13% (15% among films), against a bar of 10% and 69% for predicting no change", "least_change_taken_as_resolved": "17%"}}}, "atoms_in_the_cell": {"Al": 22, "B": 14, "O": 60, "Si": 3}, "density_g_per_cm3": 2.768, "mean_coordination": 4.103, "mean_bond_length_angstrom": 1.686, "formation_energy_ev_per_atom": -2.927, "failures": ["It gave no elastic constants. They came out unstable, which this method's noise can cause."], "structure_from_the_learned_potential": {"cubic_cell_side_angstrom": 10.261, "positions_angstrom": {"Al": [[1.695, 7.963, 6.919], [5.115, 4.774, 8.024], [0.807, 3.47, 2.206], [4.615, 1.331, 0.27], [1.423, 0.808, 7.823], [3.461, 9.74, 5.405], [7.981, 7.403, 8.906], [7.243, 6.661, 1.277], [0.893, 0.021, 1.584], [4.531, 0.372, 3.109], [9.035, 7.113, 5.749], [8.213, 4.448, 3.452], [8.308, 9.692, 2.676], [0.301, 8.838, 4.401], [5.655, 8.736, 0.959], [4.588, 4.345, 0.909], [0.732, 6.17, 8.89], [10.124, 2.995, 7.268], [8.853, 10.133, 6.864], [6.023, 8.074, 4.086], [3.423, 6.54, 9.442], [6.88, 0.938, 4.638]], "B": [[0.838, 3.437, 9.446], [4.572, 7.456, 6.902], [1.761, 3.735, 5.121], [9.088, 7.023, 2.873], [6.761, 6.566, 6.113], [5.886, 0.357, 6.734], [5.852, 3.062, 3.992], [2.846, 8.328, 1.225], [6.974, 4.963, 9.896], [4.026, 3.927, 5.605], [8.576, 2.116, 2.421], [7.24, 1.037, 0.696], [2.114, 1.771, 3.399], [3.931, 0.612, 8.019]], "O": [[4.724, 6.647, 7.986], [9.286, 8.985, 5.626], [4.068, 4.888, 9.52], [3.451, 0.959, 9.213], [6.53, 4.248, 8.884], [5.254, 0.226, 7.921], [2.771, 4.556, 5.451], [4.728, 10.2, 1.429], [9.849, 7.474, 9.443], [1.04, 2.34, 8.599], [2.992, 0.605, 6.96], [8.623, 4.73, 5.115], [2.277, 7.534, 2.201], [10.122, 1.087, 6.941], [6.732, 7.848, 10.11], [6.464, 5.16, 6.413], [0.359, 4.463, 8.619], [6.82, 2.727, 5.262], [1.081, 9.339, 8.205], [7.73, 7.058, 7.148], [4.415, 3.684, 6.877], [8.65, 9.286, 8.418], [0.904, 3.411, 0.479], [6.26, 5.127, 0.835], [3.577, 8.355, 6.698], [5.524, 7.37, 5.913], [9.353, 3.235, 2.743], [3.595, 5.3, 1.938], [9.88, 7.194, 3.987], [10.136, 10.097, 0.189], [0.227, 6.925, 6.771], [7.247, 0.456, 6.478], [0.725, 3.426, 5.857], [1.829, 3.044, 3.834], [7.272, 10.037, 1.261], [1.383, 1.605, 2.239], [10.192, 9.758, 2.972], [2.966, 0.854, 3.923], [4.199, 2.701, 1.17], [4.43, 9.041, 3.979], [6.309, 1.408, 10.095], [8.238, 1.941, 1.125], [5.159, 0.407, 5.61], [8.431, 3.286, 7.264], [4.644, 3.595, 4.457], [2.327, 9.537, 1.047], [1.745, 8.991, 5.353], [8.06, 5.83, 9.894], [8.641, 8.002, 2.041], [8.312, 1.206, 3.404], [7.081, 9.502, 3.986], [8.464, 5.856, 2.474], [6.64, 3.843, 3.15], [5.69, 1.648, 3.468], [1.824, 6.109, 0.147], [0.993, 5.176, 2.528], [3.921, 7.882, 0.379], [6.05, 7.597, 2.329], [7.382, 6.926, 4.849], [2.196, 6.872, 8.21]], "Si": [[2.16, 5.949, 1.769], [7.581, 3.946, 6.101], [10.063, 9.087, 9.234]]}}, "structure_relaxed_by_dft": {"cubic_cell_side_angstrom": 10.238, "positions_angstrom": {"Al": [[1.681, 7.939, 6.906], [5.105, 4.747, 8.007], [0.805, 3.476, 2.245], [4.588, 1.341, 0.272], [1.445, 0.82, 7.837], [3.443, 9.717, 5.38], [7.974, 7.401, 8.857], [7.249, 6.657, 1.247], [0.876, 0.052, 1.56], [4.52, 0.354, 3.091], [9.009, 7.116, 5.716], [8.185, 4.442, 3.442], [8.28, 9.66, 2.657], [0.306, 8.826, 4.373], [5.639, 8.714, 0.925], [4.597, 4.343, 0.938], [0.737, 6.154, 8.944], [10.093, 2.987, 7.295], [8.848, 10.126, 6.836], [5.98, 8.032, 4.047], [3.423, 6.522, 9.421], [6.86, 0.915, 4.617]], "B": [[0.837, 3.437, 9.469], [4.548, 7.428, 6.872], [1.755, 3.751, 5.158], [9.086, 7.002, 2.833], [6.74, 6.541, 6.081], [5.876, 0.332, 6.713], [5.826, 3.034, 3.97], [2.841, 8.33, 1.208], [6.979, 4.941, 9.864], [4.025, 3.897, 5.606], [8.55, 2.117, 2.417], [7.216, 1.047, 0.675], [2.111, 1.769, 3.42], [3.926, 0.602, 7.992]], "O": [[4.7, 6.609, 7.953], [9.256, 8.987, 5.582], [4.078, 4.876, 9.521], [3.437, 0.974, 9.182], [6.527, 4.225, 8.855], [5.243, 0.179, 7.905], [2.782, 4.566, 5.472], [4.708, 10.172, 1.407], [9.841, 7.473, 9.45], [1.04, 2.337, 8.624], [2.989, 0.606, 6.93], [8.599, 4.705, 5.106], [2.303, 7.548, 2.216], [10.118, 1.093, 6.949], [6.715, 7.84, 10.051], [6.437, 5.133, 6.395], [0.332, 4.461, 8.643], [6.799, 2.7, 5.243], [1.095, 9.323, 8.192], [7.707, 7.044, 7.113], [4.416, 3.629, 6.877], [8.64, 9.248, 8.374], [0.933, 3.429, 0.526], [6.269, 5.111, 0.829], [3.554, 8.329, 6.678], [5.5, 7.346, 5.88], [9.329, 3.232, 2.751], [3.645, 5.325, 1.979], [9.861, 7.193, 3.956], [10.09, 10.127, 0.169], [0.215, 6.928, 6.728], [7.236, 0.441, 6.453], [0.725, 3.456, 5.905], [1.813, 3.029, 3.884], [7.257, 10.019, 1.234], [1.374, 1.61, 2.258], [10.159, 9.733, 2.939], [2.97, 0.844, 3.92], [4.176, 2.701, 1.19], [4.405, 9.007, 3.954], [6.276, 1.418, 10.053], [8.199, 1.963, 1.119], [5.145, 0.393, 5.588], [8.398, 3.254, 7.263], [4.613, 3.557, 4.444], [2.286, 9.521, 0.998], [1.731, 8.981, 5.337], [8.056, 5.828, 9.851], [8.623, 7.977, 1.995], [8.294, 1.191, 3.392], [7.047, 9.46, 3.956], [8.459, 5.832, 2.447], [6.612, 3.836, 3.138], [5.68, 1.626, 3.438], [1.84, 6.091, 0.193], [1.035, 5.175, 2.59], [3.915, 7.878, 0.356], [6.037, 7.577, 2.288], [7.361, 6.897, 4.813], [2.176, 6.853, 8.213]], "Si": [[2.194, 5.951, 1.817], [7.56, 3.915, 6.09], [10.047, 9.083, 9.215]]}}, "run_times": ["melt and quench on the learned potential PET-MAD-S 1.6 (with VASP's single points, to correct its pressure), 6 runs (99 to 102 atoms): 2,684 to 7,540 s each on 4 vCPUs (AMD EPYC, Intel Xeon).", "r²SCAN+rVV10 relaxation in VASP, 6 runs (99 to 102 atoms): 184 to 380 s each on 16 vCPUs (AMD EPYC, Intel Xeon).", "r²SCAN response to a field in VASP, 4 runs (99 atoms): 512 to 1,149 s each on 16 vCPUs (AMD EPYC).", "r²SCAN+rVV10 force constants in VASP, 4 runs (99 atoms): 500 to 594 s each on 16 vCPUs (AMD EPYC).", "r²SCAN+rVV10 elastic constants in VASP, 5 runs (99 to 102 atoms): 568 to 867 s each on 16 vCPUs (AMD EPYC, Intel Xeon).", "HSE06 levels in VASP, 4 runs (99 atoms): 97 to 140 s each on 16 vCPUs (AMD EPYC, Intel Xeon).", "r²SCAN optical spectrum in VASP, 4 runs (99 atoms): 216 to 522 s each on 16 vCPUs (AMD EPYC, Intel Xeon).", "r²SCAN+rVV10 elastic constants in VASP, with no result: 701 s on 16 vCPUs (AMD EPYC)."]}